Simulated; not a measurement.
{"formula": "BaY2CuO5", "space_group": "Pnma", "property": "the electronic and static permittivities, Born charges and optical vibrations at Γ", "method": {"name": "the dielectric response, starting from the crystal as relaxed in HSE06", "program": "our DFT code", "run_in": "HSE06", "as_run": ["Our DFT code calculated the response to a field by perturbation theory in HSE06, for the relaxed crystal, in its magnetic order and averaged over that order's domains."], "by_quantity": ["birefringence: HSE06, of the electrons alone, at long wavelengths; in size", "refractive index: HSE06, of the electrons alone, at long wavelengths"], "in_general": "Perturbation theory gives the electronic permittivity and, except in most magnets, the Born charges. Where it can't take the ground state's functional, another stands in. Harmonic vibrations give the ions' part. Against measurements, r²SCAN's electronic permittivity was typically 5% off (HSE06's 2%), at worst 31% high or 66% low, and the top frequency 3%. Across 120 crystals, r²SCAN's static permittivity was typically 4% off below 20, and 21% above. Our DFT code gives the electrons' response and force constants. A repeat uses VASP. Our own scripts take slopes where runs give only forces or Berry phases, impose symmetry and sum rules, find the modes, and apply Gonze and Lee's formulas."}, "structure": {"cell": {"a": 12.139, "b": 5.648, "c": 7.156}, "sites": [["Ba", "4c", 0.0953, 0.25, 0.0686], ["Y", "4c", 0.2123, 0.25, 0.6148], ["Y", "4c", 0.4263, 0.25, 0.8957], ["Cu", "4c", 0.3398, 0.25, 0.2846], ["O", "4c", 0.4005, 0.25, 0.5813], ["O", "8d", 0.0683, 0.507, 0.663], ["O", "8d", 0.2281, 0.0045, 0.3552]], "relaxed_in": "HSE06", "starting_structure": "a measured one from the Crystallography Open Database"}, "values": {"electronic_permittivity": 4.18, "static_permittivity": null, "refractive_index": 2.044, "birefringence": 0.053, "lowest_optical_vibration_at_Γ_in_cm⁻¹": null, "highest_vibration_at_Γ_without_the_longitudinal_shift_in_cm⁻¹": null, "highest_vibration_at_Γ_with_the_longitudinal_shift_in_cm⁻¹": null}, "notes_on_the_results": {"notes": ["Our DFT code calculated the response to a field by perturbation theory in HSE06, for the relaxed crystal, in its magnetic order and averaged over that order's domains.", "Electronic permittivity ε∞, with the ions held: 4.26 along a, 4.23 along b and 4.04 along c, with a mean of 4.18. Well below the gap and above the vibrations, the mean gives a refractive index of 2.044, and the birefringence is 0.053.", "Born charges in e, as means over directions, with their range over an element's sites: Ba +2.78, Y +3.65 to +3.93, Cu +1.77, O −2.59 to −2.37.", "The run for the vibrations at Γ was stopped at our time limit, so neither they nor the static permittivity are given."]}, "run_times": {"this_calculation": ["Our DFT code, HSE06 DFPT Γ-point phonons with their ground state, unfinished (72 atoms, 4 k-points, spin-polarised): 15 h on 32 vCPUs (AMD EPYC).", "Our DFT code, HSE06 single point (72 atoms, 8 k-points, spin-polarised): 2.5 min on 16 vCPUs (AMD EPYC).", "Our DFT code, HSE06 DFPT permittivity and Born charges with their ground state (72 atoms, 8 k-points, spin-polarised): 7.7 h on 32 vCPUs (AMD EPYC).", "Together these used 726 vCPU-hours."]}}